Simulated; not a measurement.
{"formula": "Cu3P4S3I3", "space_group": "Pnma", "property": "Bader charges", "method": {"name": "r²SCAN+rVV10, with Bader's analysis of the density", "program": "our DFT code", "known_error": "In our tests on over 100 crystals, our DFT code's and VASP's mean charges of an element differed by 0.01 e in the median, and by about 0.3 e at most, in perchlorates, where our DFT code's match a calculation with all the electrons."}, "notes": ["Sites are numbered by element in the order of the structure's list, and are given only where an element's atoms differ by 0.05 e or more.", "A Bader charge is not an oxidation state: in a salt it's usually smaller, and in an alloy it also counts how the atoms share the space.", "Our own script averages the atoms' charges, and gives any maximum of the density on a bond between two like atoms of a non-metal or metalloid to those atoms.", "The values leave out spin–orbit coupling.", "The remaining notes are on the crystal's structure and ground state.", "r²SCAN binds monovalent Cu in halides too weakly against divalent Cu and the metal, by 0.3 to 0.5 eV for each Cu atom in our tests against measurement. So it makes the real CuCl, CuBr and CuI unstable, and halides with less Cu too stable.", "r²SCAN+rVV10 puts Cu's and Ag's filled d levels too high, so such a compound's gap is typically 0.6 to 1.1 eV too narrow, and can close."], "structure": {"cell": {"a": 19.151, "b": 10.015, "c": 6.95}, "sites": [["Cu", "4c", 0.1317, 0.25, 0.0291], ["Cu", "8d", 0.1814, 0.0153, 0.5354], ["P", "4c", 0.023, 0.25, 0.1174], ["P", "4c", 0.3531, 0.25, 0.4201], ["P", "8d", 0.1123, 0.6364, 0.6586], ["S", "4c", 0.443, 0.25, 0.5922], ["S", "8d", 0.0077, 0.5872, 0.71], ["I", "4c", 0.1398, 0.25, 0.6575], ["I", "8d", 0.193, 0.0377, 0.1646]], "relaxed_in": "r²SCAN+rVV10", "starting_structure": "a calculated one from the Materials Project"}, "values": {"mean_charges_e": {"Cu": 0.38, "P": 0.47, "S": -0.61, "I": -0.4}, "charges_of_unlike_sites_e": {"P1": 0.9, "P2": 0.41, "P3": 0.28}, "mean_basin_volumes_Å3": {"Cu": 15.9, "P": 19.2, "S": 28.6, "I": 40.5}}, "ground_state": {"method": "r²SCAN+rVV10", "program": "our DFT code", "energy_above_hull_meV_per_atom": 16, "magnetic_order": "none"}, "run_times": {"this_property": ["Our DFT code, r²SCAN+rVV10 single point with Bader charges (52 atoms, 36 k-points): 52 s on 16 vCPUs (AMD EPYC)."]}}